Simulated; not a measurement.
{"formula": "KScSnBr6", "space_group": "P-31c", "property": "Mössbauer parameters", "of": {"nucleus": "119Sn"}, "method": {"name": "r²SCAN+rVV10", "program": "dft", "known_error": "In our tests its isomer shifts missed 27 measured ones by 0.12 mm/s on average, and its splittings were typically a quarter off, and too large for tin(II)."}, "notes": ["The parameters are for atoms at rest. Velocities are for the γ ray of 23.87 keV. The splitting has the sign of eQVzz, for the excited level's tabulated quadrupole moment Q of −132 mb (Stone, IAEA, INDC(NDS)-0833, 2021).", "The isomer shift is against CaSnO₃ or SnO₂, from the density at the nucleus by a straight line that is fitted to the measured shifts of 27 sites. How well it ranks similar crystals hasn't been tested.", "Spin–orbit coupling is left out, which can move the gradients at and beside Sn. In our tests it moved some heavy elements' by next to nothing, and Bi's in Bi₂Se₃ by over half.", "The remaining notes are on the crystal's structure and ground state.", "The gap of a halide in r²SCAN+rVV10 is typically 25 to 35% too narrow, by our tests."], "values": {"sites": {"Sn": {"isomer_shift_mm_per_s": 4.21, "quadrupole_splitting_mm_per_s": -0.12, "Vzz_1e21_V_per_m2": 1.4, "asymmetry": 0, "Vzz_axis": "along c"}}}, "structure": {"cell": {"a": 7.326, "c": 13.312}, "sites": [["K", "2b", 0, 0, 0], ["Sc", "2c", "1/3", "2/3", 0.25], ["Sn", "2d", "2/3", "1/3", 0.25], ["Br", "12i", 0.0313, 0.3818, 0.1331]], "relaxed_in": "r²SCAN+rVV10", "starting_structure": "a calculated one from the Alexandria database"}, "ground_state": {"method": "r²SCAN+rVV10", "program": "dft", "energy_above_hull_meV_per_atom": 29, "magnetic_order": "none"}, "notes_on_the_results": {"notes": ["By Löwdin's projections, Sn's valence shell holds 1.96 s and 1.42 p electrons, of which the p orbital along the axis of Vzz holds 0.46 electrons, and the two across it 0.48 each on average. These counts move charge from anions to cations, so they compare only between sites with like neighbours, and to about 0.03 electron. In our tests an imbalance of under 0.2 electron followed the gradient poorly. In a few test crystals an s electron was worth about +3.6 mm/s of shift, and a p electron −0.4."]}, "run_times": {"this_property": ["r²SCAN+rVV10 single point with electric field gradients (18 atoms, 75 k-points): 10 s on 16 vCPUs (Intel Xeon).", "r²SCAN+rVV10 single point (18 atoms, 75 k-points): 14 s on 16 vCPUs (Intel Xeon).", "Together these used 6.4 vCPU-minutes."]}}